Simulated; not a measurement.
{"formula": "AlTiO3", "space_group": "P1", "property": "shifts of the vibrations at Γ with pressure", "method": {"name": "harmonic modes at Γ, from force constants by displacements in r²SCAN+U, in cells with 2% less and more volume, with the shape and atoms relaxed, in the same magnetic order", "program": "The DFT code, with our own scripts for the modes and their slopes", "known_error": "We haven't tested a magnet's slopes against measurement, but in 14 insulators without moments, half of 62 measured slopes, all under 10 cm⁻¹ per GPa, were met within 0.4."}, "notes": ["A Grüneisen parameter is −d ln ν/d ln V, and a slope is that times the frequency over the bulk modulus, both at zero pressure and 0 K.", "Polar modes are taken at their transverse frequencies.", "In our tests, two codes' Grüneisen parameters differed by up to 0.15 for lines above 170 cm⁻¹, and mostly by up to 0.4 for those from 90 to 150, and none under 90 was compared.", "The cell's angles change too, so the axes' changes needn't add up to the volume's.", "The remaining notes are on the crystal's structure and ground state.", "The crystal's structure is within 0.1 Å of space group P-1.", "r²SCAN+U can choose the wrong magnetic order, or give one to a crystal that really has none.", "A U can give moments to a compound with one d electron that really has none, as it does the metal SrVO₃, and VO₂, whose ions really pair.", "With a U, an order of the d orbitals can distort a crystal far more than it really does."], "structure": {"cell": {"a": 4.926, "b": 4.933, "c": 5.328, "alpha": 63.46, "beta": 63.83, "gamma": 60.2}, "sites": [["Al", "1a", 0, 0, 0], ["Al", "1a", 0.3038, 0.3044, 0.0909], ["Ti", "1a", 0.5147, 0.5011, 0.4851], ["Ti", "1a", 0.7854, 0.8113, 0.6061], ["O", "1a", 0.1069, 0.7061, 0.8117], ["O", "1a", 0.2078, 0.5893, 0.2889], ["O", "1a", 0.3817, 0.0916, 0.8098], ["O", "1a", 0.6009, 0.9258, 0.2712], ["O", "1a", 0.7113, 0.3762, 0.8073], ["O", "1a", 0.9366, 0.199, 0.2771]], "relaxed_in": "r²SCAN+U (U = 1.4 eV on Ti)", "starting_structure": "a calculated one from the Alexandria database"}, "values": {"highest_mode_slope_cm-1_per_GPa": 4.4, "highest_mode_gruneisen_parameter": 1.36, "least_gruneisen_parameter_of_modes_from_50_cm-1": 1.07, "modes": [{"frequency_cm-1": 235, "symmetry": "A", "allowed_in": "Raman and infrared", "gruneisen_parameter": 1.64, "slope_cm-1_per_GPa": 1.7, "kinetic_energy_and_motion": "Ti 82%"}, {"frequency_cm-1": 269, "symmetry": "A", "allowed_in": "Raman and infrared", "gruneisen_parameter": 1.11, "slope_cm-1_per_GPa": 1.3, "kinetic_energy_and_motion": "Ti 75%, O 19%"}, {"frequency_cm-1": 296, "symmetry": "A", "allowed_in": "Raman and infrared", "gruneisen_parameter": 1.33, "slope_cm-1_per_GPa": 1.7, "kinetic_energy_and_motion": "Ti 52%, O 31%, Al 17%"}, {"frequency_cm-1": 304, "symmetry": "A", "allowed_in": "Raman and infrared", "gruneisen_parameter": 1.16, "slope_cm-1_per_GPa": 1.6, "kinetic_energy_and_motion": "O 60%, Ti 28%"}, {"frequency_cm-1": 318, "symmetry": "A", "allowed_in": "Raman and infrared", "gruneisen_parameter": 1.29, "slope_cm-1_per_GPa": 1.8, "kinetic_energy_and_motion": "Ti 52%, O 30%, Al 19%"}, {"frequency_cm-1": 330, "symmetry": "A", "allowed_in": "Raman and infrared", "gruneisen_parameter": 1.17, "slope_cm-1_per_GPa": 1.7, "kinetic_energy_and_motion": "O 50%, Ti 36%"}, {"frequency_cm-1": 333, "symmetry": "A", "allowed_in": "Raman and infrared", "gruneisen_parameter": 1.08, "slope_cm-1_per_GPa": 1.6, "kinetic_energy_and_motion": "O 72%, Ti 24%"}, {"frequency_cm-1": 355, "symmetry": "A", "allowed_in": "Raman and infrared", "gruneisen_parameter": 1.5, "slope_cm-1_per_GPa": 2.4, "kinetic_energy_and_motion": "O 47%, Al 33%, Ti 20%"}, {"frequency_cm-1": 361, "symmetry": "A", "allowed_in": "Raman and infrared", "gruneisen_parameter": 1.31, "slope_cm-1_per_GPa": 2.1, "kinetic_energy_and_motion": "O 41%, Al 38%, Ti 22%"}, {"frequency_cm-1": 378, "symmetry": "A", "allowed_in": "Raman and infrared", "gruneisen_parameter": 1.62, "slope_cm-1_per_GPa": 2.7, "kinetic_energy_and_motion": "O 58%, Al 35%"}, {"frequency_cm-1": 394, "symmetry": "A", "allowed_in": "Raman and infrared", "gruneisen_parameter": 1.45, "slope_cm-1_per_GPa": 2.5, "kinetic_energy_and_motion": "O 50%, Al 43%"}, {"frequency_cm-1": 409, "symmetry": "A", "allowed_in": "Raman and infrared", "gruneisen_parameter": 1.47, "slope_cm-1_per_GPa": 2.7, "kinetic_energy_and_motion": "O 73%, Al 25%"}, {"frequency_cm-1": 418, "symmetry": "A", "allowed_in": "Raman and infrared", "gruneisen_parameter": 1.4, "slope_cm-1_per_GPa": 2.6, "kinetic_energy_and_motion": "O 73%, Al 24%"}, {"frequency_cm-1": 451, "symmetry": "A", "allowed_in": "Raman and infrared", "gruneisen_parameter": 1.07, "slope_cm-1_per_GPa": 2.1, "kinetic_energy_and_motion": "O 96%"}, {"frequency_cm-1": 474, "symmetry": "A", "allowed_in": "Raman and infrared", "gruneisen_parameter": 2.05, "slope_cm-1_per_GPa": 4.3, "kinetic_energy_and_motion": "O 72%, Al 25%; stretches Al–O and Ti–O"}, {"frequency_cm-1": 484, "symmetry": "A", "allowed_in": "Raman and infrared", "gruneisen_parameter": 1.74, "slope_cm-1_per_GPa": 3.7, "kinetic_energy_and_motion": "O 64%, Al 31%; stretches Ti–O and Al–O"}, {"frequency_cm-1": 493, "symmetry": "A", "allowed_in": "Raman and infrared", "gruneisen_parameter": 1.74, "slope_cm-1_per_GPa": 3.8, "kinetic_energy_and_motion": "O 68%, Al 26%; stretches Ti–O and Al–O"}, {"frequency_cm-1": 506, "symmetry": "A", "allowed_in": "Raman and infrared", "gruneisen_parameter": 1.3, "slope_cm-1_per_GPa": 2.9, "kinetic_energy_and_motion": "Al 48%, O 44%"}, {"frequency_cm-1": 521, "symmetry": "A", "allowed_in": "Raman and infrared", "gruneisen_parameter": 1.42, "slope_cm-1_per_GPa": 3.3, "kinetic_energy_and_motion": "Al 52%, O 39%; stretches Al–O"}, {"frequency_cm-1": 534, "symmetry": "A", "allowed_in": "Raman and infrared", "gruneisen_parameter": 1.25, "slope_cm-1_per_GPa": 3.0, "kinetic_energy_and_motion": "Al 41%, O 36%, Ti 23%"}, {"frequency_cm-1": 568, "symmetry": "A", "allowed_in": "Raman and infrared", "gruneisen_parameter": 1.52, "slope_cm-1_per_GPa": 3.8, "kinetic_energy_and_motion": "O 94%; stretches Al–O and Ti–O"}, {"frequency_cm-1": 581, "symmetry": "A", "allowed_in": "Raman and infrared", "gruneisen_parameter": 1.79, "slope_cm-1_per_GPa": 4.6, "kinetic_energy_and_motion": "O 89%; stretches Al–O"}, {"frequency_cm-1": 597, "symmetry": "A", "allowed_in": "Raman and infrared", "gruneisen_parameter": 1.71, "slope_cm-1_per_GPa": 4.5, "kinetic_energy_and_motion": "O 87%; stretches Al–O and Ti–O"}, {"frequency_cm-1": 635, "symmetry": "A", "allowed_in": "Raman and infrared", "gruneisen_parameter": 1.29, "slope_cm-1_per_GPa": 3.6, "kinetic_energy_and_motion": "O 96%; stretches Al–O and Ti–O"}, {"frequency_cm-1": 669, "symmetry": "A", "allowed_in": "Raman and infrared", "gruneisen_parameter": 1.56, "slope_cm-1_per_GPa": 4.6, "kinetic_energy_and_motion": "O 96%; stretches Ti–O and Al–O"}, {"frequency_cm-1": 671, "symmetry": "A", "allowed_in": "Raman and infrared", "gruneisen_parameter": 1.55, "slope_cm-1_per_GPa": 4.6, "kinetic_energy_and_motion": "O 95%; stretches Ti–O and Al–O"}, {"frequency_cm-1": 731, "symmetry": "A", "allowed_in": "Raman and infrared", "gruneisen_parameter": 1.36, "slope_cm-1_per_GPa": 4.4, "kinetic_energy_and_motion": "O 99%; stretches Ti–O and Al–O"}], "bulk_modulus_GPa": 226, "percent_change_of_axes_for_1_percent_of_volume": {"a": 0.33, "b": 0.37, "c": 0.35}}, "ground_state": {"method": "r²SCAN+U", "program": "dft", "energy_above_hull_meV_per_atom": 33, "magnetic_order": "antiferromagnetic"}, "notes_on_the_results": {"notes": ["A separate calculation of its harmonic spectrum, by frozen waves, found no imaginary mode at its own wavevectors.", "The remaining notes are on the crystal's structure and ground state.", "The crystal's relaxation began in space group R-3 with 10 atoms in the primitive cell, and didn't keep that symmetry."]}, "run_times": {"this_property": ["r²SCAN+U relaxation in a fixed cell, 9 runs (20 atoms, 200 k-points, spin-polarised): from 55 s (2 steps) to 3.3 min (6 steps) on 16 vCPUs (AMD EPYC), summing to 20 min.", "r²SCAN+U finite-difference Γ-point phonons with their ground state, 3 runs (20 atoms, 140 k-points, spin-polarised): 16 to 21 min each on 16 vCPUs (AMD EPYC), summing to 57 min.", "Together these used 21 vCPU-hours."]}}